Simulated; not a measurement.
{"material": "amorphous Nb₃₅Ti₃₅Zr₃₀ oxide", "nominal_atomic_percent": {"Nb": 11.02, "O": 68.5, "Ti": 11.02, "Zr": 9.45}, "how_its_cells_were_made": "The learned potential PET-MAD-S 1.6 cooled 6 melts of about 100 atoms (starting temperature 3600 to 4300 K) at 78 to 95 K/ps, with its pressure corrected to DFT's, to 45% of their starting temperature, and then to 300 K in a few ps. VASP, in r²SCAN+rVV10 without spin, then relaxed each glass's atoms and volume at 0 K. Springs kept the hot anions from pairing. So fast a quench leaves more disorder than a real glass has, and the composition may really crystallise or unmix.", "cell": "Number 4 of 6. One cell's values scatter about the glass's.", "atoms_in_the_cell": {"Nb": 10, "O": 67, "Ti": 11, "Zr": 10}, "structure": {"method": "A learned potential's quench, last relaxed in r²SCAN+rVV10 by our DFT code.", "cubic_cell_side_angstrom": 10.658, "positions_angstrom": {"Nb": [[5.98, 9.55, 7.55], [9.87, 1.7, 8.05], [9.83, 5.91, 1.99], [10.36, 8.09, 4.86], [3.62, 0.37, 4.0], [0.62, 4.26, 9.51], [2.41, 4.35, 2.22], [6.6, 9.22, 3.99], [6.36, 7.11, 1.28], [7.37, 1.4, 10.49]], "O": [[0.15, 2.3, 9.85], [5.52, 3.73, 3.68], [3.87, 6.03, 8.86], [9.61, 6.48, 3.88], [10.42, 10.55, 8.05], [10.6, 5.33, 0.12], [10.15, 0.93, 1.99], [0.18, 9.94, 5.51], [2.6, 8.06, 2.51], [0.54, 4.84, 5.67], [9.76, 7.9, 9.25], [4.31, 2.42, 8.91], [0.95, 5.48, 2.6], [8.59, 10.63, 10.38], [6.05, 2.98, 0.12], [2.17, 0.45, 2.64], [3.48, 0.77, 7.34], [8.43, 4.96, 5.87], [5.04, 1.32, 2.83], [3.14, 5.73, 0.95], [9.87, 7.35, 6.54], [4.51, 9.43, 8.79], [4.67, 9.47, 3.46], [4.78, 8.09, 0.88], [7.74, 1.65, 1.63], [1.38, 3.01, 1.49], [2.77, 3.37, 3.85], [9.98, 3.9, 7.98], [7.35, 9.05, 2.2], [5.82, 7.23, 3.4], [9.98, 9.35, 3.29], [8.16, 2.47, 9.09], [1.39, 7.56, 4.72], [7.47, 7.74, 10.55], [10.57, 2.32, 4.14], [9.37, 3.99, 1.88], [5.71, 5.63, 5.61], [0.52, 9.87, 0.54], [3.51, 5.74, 3.8], [3.48, 3.6, 6.31], [2.11, 7.77, 9.92], [3.35, 1.06, 0.4], [2.39, 4.02, 9.66], [7.77, 6.0, 2.31], [7.75, 9.22, 7.99], [9.84, 7.61, 1.29], [3.52, 6.89, 6.52], [2.02, 0.16, 9.26], [1.7, 8.64, 7.58], [7.87, 8.04, 4.84], [2.01, 1.1, 5.06], [5.98, 0.76, 7.71], [3.93, 3.47, 1.23], [7.08, 0.31, 4.31], [1.0, 5.81, 8.13], [4.64, 1.37, 5.24], [5.6, 9.04, 5.79], [5.69, 0.51, 10.53], [6.14, 7.39, 7.96], [6.26, 2.92, 6.16], [2.95, 9.6, 5.21], [8.74, 2.04, 6.7], [8.33, 5.76, 8.26], [5.81, 4.49, 8.22], [5.78, 5.63, 0.43], [0.91, 1.99, 7.1], [7.93, 2.9, 4.02]], "Ti": [[8.06, 7.51, 8.81], [10.02, 5.55, 6.83], [5.11, 6.11, 7.39], [4.68, 2.23, 7.1], [3.07, 7.53, 0.88], [4.87, 1.88, 1.13], [9.13, 2.5, 2.72], [6.34, 2.15, 4.39], [3.92, 0.49, 9.24], [2.43, 6.98, 8.08], [4.35, 4.47, 4.77]], "Zr": [[1.31, 1.13, 0.56], [0.46, 0.39, 3.77], [1.7, 10.59, 6.85], [7.67, 3.86, 7.49], [1.44, 3.12, 5.43], [4.51, 4.36, 10.04], [3.5, 7.78, 4.3], [7.44, 6.12, 4.34], [0.61, 9.08, 9.36], [9.2, 9.54, 1.37]]}}, "density": {"method": "The volume that VASP's r²SCAN+rVV10 gave after the learned potential's quench.", "known_error": "It was 4% from the measured density (root mean square) in 45 oxide glasses and dense films.", "g_per_cm3": 4.72}, "thermal_conductivity": {"method": "Calculated by the harmonic theory of Allen and Feldman, in r²SCAN+rVV10 without spin, by our plane-wave PAW DFT code. That relaxed the cell's atoms again at its volume, to 0.003 eV/Å, and found its force constants by perturbation theory, at 500 eV and Γ. They were interpolated to 4×4×4 wavevectors, with the long-ranged forces of the Born charges. A mode's diffusivity sums its couplings to the others by the heat flux, and we gave that sum's delta function a Gaussian's standard deviation of 1.2 meV, which is four spacings of the lower half of the modes. The modes have Bose–Einstein statistics, and the structure is frozen at every temperature. Anharmonicity, the long free paths of sound waves, any electrons' heat and a film's interfaces are left out.", "known_error": "It usually reads low, and it failed its check on films. For about 55 bulk oxide glasses at room temperature, it gave a median 0.8 of the measured value, and 0.65 to 1.1 for eight in ten. About a quarter of those were measured as diffusivities, which we multiplied by our own heat capacities. For 19 oxide and nitride films the median was 0.8 too, but that range was 0.5 to 1.6, and it predicted the changes between one laboratory's films no better than assuming none. In–Zn and In–Ga–Zn oxides read 0.45 to 0.75, and no oxide of Hf or Zr could be checked. Other temperatures are nearly unchecked, and the cold values can be much lower still, as Si₃N₄'s was at 100 K.", "at_300_k_w_per_m_k": 0.984, "along_x_y_and_z_at_300_k_w_per_m_k": [1.05, 0.972, 0.93], "by_temperature_w_per_m_k": {"100 K": 0.472, "150 K": 0.669, "200 K": 0.81, "250 K": 0.911, "300 K": 0.984, "400 K": 1.08, "500 K": 1.13, "600 K": 1.16}}, "dielectric_response": {"method": "Perturbation theory in r²SCAN+rVV10 by our DFT code, on a shifted 2×2×2 mesh, with the ions' part from the harmonic modes at Γ. One soft mode can dominate that part in a cell.", "known_error": "These weren't themselves checked against measurements. In 356 oxide cells both constants were a median 2% above those of a method in VASP, whose static constant erred by about 25% against measured oxides. That one was 1.6 to 1.8 times too high for five of nine films with much La or Zr, and only 0.4 to 0.6 of the four highest measured constants, those of Nb₂O₅, SrTa₂O₆, LaLuO₃ and a bismuth borate.", "electronic_dielectric_constant": 5.04, "static_dielectric_constant": 26.1, "mean_born_charges_e": {"Nb": 6.11, "O": -2.59, "Ti": 5.08, "Zr": 5.67}}, "run_times": ["r²SCAN+rVV10 relaxation, perturbation theory with a field and Allen–Feldman sums in our DFT code (98 atoms): 544 s on 16 vCPUs (AMD EPYC)."]}